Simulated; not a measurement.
{"formula": "AcS2", "space_group": "P2_1/c", "property": "Bader charges", "method": {"name": "r²SCAN+rVV10, with Bader's analysis of the density", "program": "our DFT code", "known_error": "In our tests on over 100 crystals, our DFT code's and VASP's mean charges of an element differed by 0.01 e in the median, and by about 0.3 e at most, in perchlorates, where our DFT code's match a calculation with all the electrons."}, "notes": ["Sites are numbered by element in the order of the structure's list, and are given only where an element's atoms differ by 0.05 e or more.", "A Bader charge is not an oxidation state: in a salt it's usually smaller, and in an alloy it also counts how the atoms share the space.", "Our own script averages the atoms' charges, and gives any maximum of the density on a bond between two like atoms of a non-metal or metalloid to those atoms.", "The values leave out spin–orbit coupling.", "The remaining notes are on the crystal's structure and ground state.", "The gap in r²SCAN+rVV10 is typically 20 to 30% too narrow, by our tests."], "values": {"mean_charges_e": {"Ac": 2.07, "S": -1.03}, "charges_of_unlike_sites_e": {"S1": -1.37, "S2": -0.7}, "mean_basin_volumes_Å3": {"Ac": 23.2, "S": 26.3}}, "structure": {"cell": {"a": 8.439, "b": 4.268, "c": 8.426, "beta": 90.43}, "sites": [["Ac", "4e", 0.2236, 0.2098, 0.1321], ["S", "4e", 0.1352, 0.7368, 0.3752], ["S", "4e", 0.4986, 0.6483, 0.1019]], "relaxed_in": "r²SCAN+rVV10", "starting_structure": "a calculated one from the Alexandria database"}, "ground_state": {"method": "r²SCAN+rVV10", "program": "our DFT code", "energy_above_hull_meV_per_atom": 0, "magnetic_order": "none"}, "run_times": {"this_property": ["Our DFT code, r²SCAN+rVV10 single point with Bader charges (12 atoms, 144 k-points): 16 s on 16 vCPUs (Intel Xeon)."]}}